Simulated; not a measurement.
{"formula": "InTe2Se", "space_group": "P2_1/m", "property": "lattice thermal conductivity", "of": {"temperature_K": 600}, "method": {"name": "the phonons' Boltzmann equation with three-phonon, four-phonon and isotope scattering but none by electrons, and wave-like tunnelling between branches, on forces from r²SCAN+rVV10", "program": "The DFT code, phono3py 4.13 and FourPhonon 1.3, with our own scripts for the force constants", "known_error": "Our test against measurement left out runs that failed such a check."}, "notes": ["Te and Se are ordered here on sites with like surroundings, over which a real sample may mix them at random. The conductivity is the ordered model's. Scattering by disorder is left out, so the disordered alloy's may be several times lower, above all where it mixes unlike masses.", "An element's sites are numbered in the order in which the structure lists them.", "The supercells' electrons are smeared by 0.2 eV, which weakens any anomaly that comes from the Fermi surface.", "Wavevectors q are in the reciprocal axes of the conventional cell.", "The values leave out spin–orbit coupling."], "caution": "Some of these results are doubtful; see the notes after them.", "values": {"conductivity_W_per_m_K": null}, "structure": {"cell": {"a": 4.406, "b": 4.289, "c": 12.587, "beta": 90.52}, "sites": [["In", "2e", 0.1025, 0.25, 0.117], ["Te", "2e", 0.2194, 0.25, 0.3411], ["Te", "2e", 0.2811, 0.25, 0.6391], ["Se", "2e", 0.2726, 0.25, 0.915]], "relaxed_in": "r²SCAN+rVV10", "starting_structure": "a calculated one from the Alexandria database"}, "ground_state": {"method": "r²SCAN+rVV10", "program": "dft", "energy_above_hull_meV_per_atom": 85, "magnetic_order": "none"}, "notes_on_the_results": {"notes": ["The conductivity isn't settled, since much of the heat would pass by tunnelling between modes, which this method overestimates in a crystal of weakly bound layers, chains or molecules.", "The solution itself came to 0.82 W/(m K), as a mean over directions. That and the figures below may be far off, and count as no values. The force constants were fitted to the forces in 178 randomly displaced supercells, without the long-range forces of Born charges, which need a gap.", "By direction, the solution came to 1.10 W/(m K) along a, 1.09 along b and 0.28 along c. The lowest isn't settled, since much of it is tunnelling between modes, which this method overestimates across weakly bound layers or chains.", "In r²SCAN+rVV10 the crystal has no gap, or one of under 0.1 eV. Heat that electrons carry, which is most of a good metal's, is left out, and so is their scattering of phonons. In our test, InAs, InSb and black phosphorus, whose calculated gaps are under 0.1 eV, came within 13% of their measured conductivities. Cu, TiC and θ-TaN came within 15% of the lattice's part in published calculations that have that scattering, but W was 4 times as high. Al was about 2 to 3.5 times as high as published even without it. TiN, HfN, TaC and NbC, which were checked for their high values, were 4 to 9 times as high as published lattice parts.", "The heat capacity is 1.38 MJ/(m³ K). In displacements as large as classical thermal motion's, the cubic forces are 28% of the harmonic ones. The strongest bonds set that figure, which says little of a loosely held atom. Over all the modes, most of which carry little heat, the phonons' widths are on average 6.9% of their frequencies. Four-phonon collisions make 21% of the scattering of those that carry the heat.", "Half of the heat is carried by phonons below 51 cm⁻¹, and nine tenths below 103, in a spectrum that reaches 206 and whose widest gap runs from 175 to 194. Half is carried by free paths of over 2.8 nm, in modes that hold 6.9% of the heat capacity. Half is carried by phonons that are faster than 1.5 km/s, and half by those that live longer than 1.8 ps. These medians follow whichever modes still carry the heat, so more scattering can raise them.", "By frequency, in steps of 20 cm⁻¹ from zero, the shares of the heat are 20, 19, 20, 16, 13 and 8%, with 3% above 120. By branch, counted from the lowest at each wavevector, the first 6 carry 15, 11, 11, 7, 6 and 4%, and the other 18 together 44%.", "These are the 8 modes with the largest shares of the heat on this mesh of 1,275 wavevectors, each with its number of equivalent wavevectors, its frequency, speed and lifetime, and their joint share: branch 1 at q = (0, 0, 1/5), ×2, 4 cm⁻¹, 1.2 km/s, 180 ps, 2.4%; branch 3 at q = (0, 0, 1/5), ×2, 17 cm⁻¹, 3.0 km/s, 21 ps, 1.6%; branch 1 at q = (0, 1/17, 1/5), ×4, 9 cm⁻¹, 2.5 km/s, 11 ps, 1.0%; branch 3 at q = (0, 1/17, 1/5), ×4, 19 cm⁻¹, 2.3 km/s, 12 ps, 0.9%; branch 1 at q = (1/15, 1/17, 1/5), ×4, 8 cm⁻¹, 1.9 km/s, 19 ps, 0.9%; branch 2 at q = (1/15, 1/17, 0), ×4, 10 cm⁻¹, 1.4 km/s, 26 ps, 0.7%; branch 2 at q = (0, 0, 1/5), ×2, 5 cm⁻¹, 0.91 km/s, 85 ps, 0.6%; branch 1 at q = (1/15, 1/17, 0), ×4, 7 cm⁻¹, 1.4 km/s, 21 ps, 0.5%. The modes nearest Γ also stand for the longer waves that the mesh misses, so their shares, and those of the lowest frequencies, depend on the mesh. The four-phonon rates are sampled at random, so the lifetime and share of a mode that is scattered mostly that way can be far off.", "It would be 26% higher without four-phonon scattering, the same with one isotope of each element, and 3% lower by relaxation times, which treat every collision as resisting the flow. Tunnelling between modes gives 21% of it, or 0.17 W/(m K), which is left out of the shares of the heat above. Our own correction for the longest sound waves, which phono3py's mesh samples poorly, gives 4% of the conductivity. In grains of 100 nm, whose walls scatter every phonon, it is 0.77 W/(m K), or 94% as much. That includes 0.18 W/(m K) of tunnelling, which was calculated again with the walls' scattering added to the modes' widths. Of the heat in those grains, tunnelling aside, half is carried below 53 cm⁻¹ and nine tenths below 104, and the lowest three branches carry 34%. Tunnelling isn't calculated again for the mean values without four-phonon scattering and with one isotope of each element, but is held at 0.17 W/(m K).", "By the fitted force constants, the lowest optical mode at Γ is 24 cm⁻¹, moving the atoms mostly along a, with 84% of its kinetic energy on Te (43% on Te2 and 42% on Te1) and 12% on In; and the lowest mode of the waves that double the cell, at q = (0, 0, 1/2), is 9 cm⁻¹, moving the atoms mostly along a, with 46% of its kinetic energy on Te (23% on Te1 and 22% on Te2), 32% on In and 22% on Se. Under 40 cm⁻¹ the fit can be off by tens of cm⁻¹, and can hide a weak instability. A mode can be low because its atoms are heavy, so these shares needn't show which atom is held most loosely.", "At 600 K its phonons are strongly damped. Heat then also shifts their frequencies, which is left out, and can change the value by a third or more.", "In its harmonic spectrum, by frozen waves, a mode at Γ or on the zone's boundary is too soft, beside the calculation's noise, to be sure of its frequency or that it's real."]}, "run_times": {"this_property": ["Drawing of randomly displaced supercells: 1 s on 4 vCPUs (AMD EPYC).", "r²SCAN+rVV10 single point, 182 runs: from 19 s (24 atoms, 24 k-points) to 1.8 min (40 atoms, 48 k-points) on 16 vCPUs, summing to 3.4 h.", "phono3py and FourPhonon, phonon Boltzmann transport with three-phonon scattering and randomly sampled four-phonon processes, after a fit of force constants to given forces (8 atoms, 1,275 three-phonon q-points): 5.0 min on 16 vCPUs (AMD EPYC).", "Together these used 56 vCPU-hours."]}}